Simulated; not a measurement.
{"formula": "MgSiO3", "space_group": "R-3", "property": "electric field gradients and quadrupole couplings", "method": {"name": "r²SCAN", "program": "dft", "known_error": "In our tests on 74 crystals, 83 quadrupole couplings of various elements lay typically 10% from the measured ones, and within 25% four times in five, though small ones can be far off."}, "notes": ["The gradients are for atoms at rest. Vzz is the tensor's principal value of largest size. A coupling is the size of eQVzz/h, for the isotope's tabulated quadrupole moment Q (Stone, IAEA, INDC(NDS)-0833, 2021).", "The remaining notes are on the crystal's structure and ground state.", "The gap in r²SCAN is typically 20 to 30% too narrow, by our tests."], "values": {"sites": {"Mg": {"Vzz_1e21_V_per_m2": 0.35, "asymmetry": 0.0, "Vzz_axis": "along c", "isotope": "25Mg", "quadrupole_coupling_size_MHz": 1.7, "highest_NQR_line_MHz": 0.511}, "Si": {"Vzz_1e21_V_per_m2": 0.42, "asymmetry": 0.0}, "O": {"Vzz_1e21_V_per_m2": -5.97, "asymmetry": 0.74, "isotope": "17O", "quadrupole_coupling_size_MHz": 3.69, "highest_NQR_line_MHz": 1.02}}}, "structure": {"cell": {"a": 4.731, "c": 13.562}, "sites": [["Mg", "6c", 0, 0, 0.1404], ["Si", "6c", 0, 0, 0.3422], ["O", "18f", 0.0113, 0.3807, 0.9264]], "relaxed_in": "r²SCAN", "starting_structure": "a calculated one from the Materials Project"}, "ground_state": {"method": "r²SCAN", "program": "dft", "energy_above_hull_meV_per_atom": 109, "magnetic_order": "none"}, "notes_on_the_results": {"notes": ["The remaining notes are on the crystal's structure and ground state.", "The crystal lies 109 meV per atom above another structure of this formula, a measured one (COD 1548551) in space group P2_1/c."]}, "run_times": {"this_property": ["r²SCAN single point with electric field gradients (10 atoms, 448 k-points): 6 s on 4 vCPUs (AMD EPYC)."]}}